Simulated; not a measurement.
{"formula": "K2NaGaAs2", "space_group": "Ibam", "property": "lattice thermal conductivity", "of": {"temperature_K": 300}, "method": {"name": "the phonons' Boltzmann equation with three-phonon, four-phonon and isotope scattering, and wave-like tunnelling between branches, on forces from r²SCAN+rVV10", "program": "The DFT code, phono3py 4.13 and FourPhonon 1.3, with our own scripts for the force constants", "known_error": "In our test of r²SCAN near 300 K on 44 crystals that are bonded in three dimensions, it lay typically 13% above single crystals' measured values and 50% above polycrystals', and one in ten was off by a factor of 2."}, "notes": ["The conductivity is a mean over directions, for the perfect lattice as it is at 0 K, whether or not that survives to this temperature.", "The force constants were fitted to the forces in 118 randomly displaced supercells, with Born charges found by perturbation theory with r²SCAN.", "The strongest bonds set the cubic forces' share, which says little of a loosely held atom.", "The carriers' medians are weighted by the heat that each mode carries, and that of the free path needn't be the product of the other two. These medians follow whichever modes still carry the heat, so more scattering can raise them.", "The carriers' speed along a direction is only its part that way, and the figures that name no direction are of the mean.", "Branches are counted from the lowest at each wavevector.", "The phonons' mesh has 810 wavevectors, and a listed mode's share of the heat is that of all its equivalent wavevectors together. The modes nearest Γ also stand for the longer waves that the mesh misses, so their shares, and those of the lowest frequencies, depend on the mesh.", "Tunnelling between branches is in the conductivity, and is left out of the shares of the heat and of the medians.", "Wavevectors q are in the reciprocal axes of the conventional cell. After ≡ comes the shortest equivalent one.", "The remaining notes are on the crystal's structure and ground state.", "The gap in r²SCAN+rVV10 is typically 20 to 30% too narrow, by our tests."], "values": {"conductivity_W_per_m_K": 2.0, "conductivity_by_axis_W_per_m_K": {"a": 2.0, "b": 1.2, "c": 2.7}, "isotopically_pure_conductivity_W_per_m_K": 2.0, "conductivity_in_100_nm_grains_W_per_m_K": 1.5, "conductivity_by_axis_within_one_100_nm_grain_W_per_m_K": {"a": 1.5, "b": 0.89, "c": 2.2}, "frequency_below_which_heat_is_carried_in_100_nm_grains_cm-1": {"50%": 50, "90%": 136}, "percent_of_heat_by_the_lowest_three_branches_in_100_nm_grains": 66, "lattice_thermal_diffusivity_mm2_per_s": 1.3, "isochoric_heat_capacity_MJ_per_m3_K": 1.49, "heat_carriers": {"median_free_path_nm": 19, "median_speed_km_per_s": 1.9, "median_lifetime_ps": 8.6, "percent_of_heat_capacity_that_carries_half_the_heat": 1.6}, "heat_carriers_along_the_best_direction": {"median_speed_km_per_s": 1.5, "median_lifetime_ps": 7.4, "percent_of_heat_capacity_that_carries_half_the_heat": 1.3}, "heat_carriers_along_the_worst_direction": {"median_speed_km_per_s": 1.3, "median_lifetime_ps": 11, "percent_of_heat_capacity_that_carries_half_the_heat": 0.42}, "frequency_below_which_heat_is_carried_cm-1": {"50%": 44, "90%": 123}, "percent_of_heat_by_frequency_cm-1": {"0 to 20": 18, "20 to 40": 28, "40 to 60": 24, "60 to 80": 9, "80 to 100": 5, "100 to 120": 6, "120 to 140": 3, "140 to 160": 2, "160 to 180": 1, "over 180": 5}, "percent_of_heat_by_branch": {"1": 25, "2": 25, "3": 23, "4": 3, "5": 1, "6": 1, "7 to 36": 22}, "modes_that_carry_the_most_heat": [{"branch": 3, "at": "q = (1/9, 1/5, 1/9)", "equivalent_wavevectors": 8, "frequency_cm-1": 35, "speed_km_per_s": 3.6, "lifetime_ps": 15, "percent_of_heat": 2.0}, {"branch": 3, "at": "q = (1/9, 0, 1/9)", "equivalent_wavevectors": 4, "frequency_cm-1": 32, "speed_km_per_s": 3.8, "lifetime_ps": 19, "percent_of_heat": 1.6}, {"branch": 1, "at": "q = (1/9, 0, 0)", "equivalent_wavevectors": 2, "frequency_cm-1": 12, "speed_km_per_s": 2.1, "lifetime_ps": 100, "percent_of_heat": 1.6}, {"branch": 2, "at": "q = (0, 1/5, 0)", "equivalent_wavevectors": 2, "frequency_cm-1": 9, "speed_km_per_s": 1.9, "lifetime_ps": 160, "percent_of_heat": 1.5}, {"branch": 3, "at": "q = (0, 1/5, 1/9)", "equivalent_wavevectors": 4, "frequency_cm-1": 27, "speed_km_per_s": 3.7, "lifetime_ps": 19, "percent_of_heat": 1.5}, {"branch": 3, "at": "q = (1/9, 1/5, 0)", "equivalent_wavevectors": 4, "frequency_cm-1": 26, "speed_km_per_s": 3.4, "lifetime_ps": 23, "percent_of_heat": 1.5}, {"branch": 3, "at": "q = (0, 0, 1/9)", "equivalent_wavevectors": 2, "frequency_cm-1": 24, "speed_km_per_s": 4.1, "lifetime_ps": 24, "percent_of_heat": 1.4}, {"branch": 3, "at": "q = (0, 1/5, 0)", "equivalent_wavevectors": 2, "frequency_cm-1": 16, "speed_km_per_s": 3.6, "lifetime_ps": 41, "percent_of_heat": 1.4}], "heat_capacity_weighted_anharmonic_linewidth_percent_of_frequency": 1.9, "cubic_forces_at_classical_thermal_displacements_percent_of_harmonic": 25, "four_phonon_percent_of_heat_carrying_phonons_scattering": 9, "tunnelling_percent_of_conductivity": 7}, "structure": {"cell": {"a": 6.671, "b": 14.743, "c": 6.535}, "sites": [["K", "8j", 0.2401, 0.1727, 0], ["Na", "4a", 0, 0, 0.25], ["Ga", "4b", 0.5, 0, 0.25], ["As", "8j", 0.2032, 0.4046, 0]], "relaxed_in": "r²SCAN+rVV10", "starting_structure": "a measured one from the Crystallography Open Database"}, "ground_state": {"method": "r²SCAN+rVV10", "program": "dft", "energy_above_hull_meV_per_atom": 0, "magnetic_order": "none"}, "notes_on_the_results": {"notes": ["The conductivity would be 11% higher without four-phonon scattering, and 1% lower in the relaxation-time approximation.", "Our own correction for the longest sound waves, which phono3py's mesh samples poorly, gives 9% of the conductivity.", "The grains' walls are taken to scatter every phonon. The conductivity in grains includes 0.14 W/(m K) of tunnelling, which was calculated again with the walls' scattering added to the modes' widths. The values by axis within one grain include tunnelling.", "Tunnelling isn't calculated again for the mean values without four-phonon scattering and with one isotope of each element, but is held at 0.14 W/(m K).", "By the fitted force constants, the lowest optical mode at Γ is 79 cm⁻¹, with 57% of its kinetic energy on K and 32% on As; and the lowest mode of the waves that double the cell, at the zone-boundary point q = (0, 0, 1) ≡ (0, 1, 0), is 30 cm⁻¹, moving the atoms mostly along c, with 53% of its kinetic energy on As, 27% on Ga and 12% on K. Under 40 cm⁻¹ the fit can be off by tens of cm⁻¹, and can hide a weak instability. A mode can be low because its atoms are heavy, so these shares needn't show which atom is held most loosely.", "A separate calculation of its harmonic spectrum, by frozen waves, found no imaginary mode at its own wavevectors."]}, "run_times": {"this_property": ["Drawing of randomly displaced supercells: 2 s on 4 vCPUs (AMD EPYC).", "r²SCAN+rVV10 single point, 26 runs: from 13 s (36 atoms, 6 k-points) to 3.0 min (60 atoms, 12 k-points) on 4 vCPUs, summing to 20 min.", "r²SCAN+rVV10 single point, 92 runs: from 6 s (48 atoms, 4 k-points) to 45 s (60 atoms, 6 k-points) on 16 vCPUs, summing to 22 min.", "r²SCAN+rVV10 single point, 4 runs (60 atoms, 2×2×2 k-mesh): 3 to 4 s each on one H100 GPU, summing to 13 s.", "r²SCAN DFPT permittivity and Born charges with their ground state (12 atoms, 75 k-points, further k-points of its own for the field's response): 4.5 min on 4 vCPUs (Intel Xeon Platinum 8488C).", "phono3py and FourPhonon, phonon Boltzmann transport with three-phonon scattering and randomly sampled four-phonon processes, after a fit of force constants to given forces (12 atoms, 810 three-phonon q-points): 4.6 min on 16 vCPUs (AMD EPYC).", "Together these used 8.8 vCPU-hours and 13 s of an H100."]}}